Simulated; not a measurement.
{"formula": "Na2Ba6Si4O15", "space_group": "P2_1/c", "property": "effective masses", "method": {"name": "r²SCAN without spin–orbit coupling or phonons, as the bare bands' conductivity masses, averaged over each edge's carriers at 300 K", "program": "The DFT code and BoltzTraP2 26.3.1", "known_error": "In our tests against HSE06 with spin–orbit coupling, r²SCAN's mean masses were 8% off for the electrons of 12 semiconductors and 13% off for the holes of nine, which were mostly too light."}, "notes": ["A carrier's mass is the harmonic mean over directions.", "The distance to the next band is the least at one k-point, among the states within 0.1 eV of the edge.", "Coordinates of k are in the reciprocal axes of the conventional cell.", "The remaining notes are on the crystal's structure and ground state.", "The gap in r²SCAN is typically 20 to 30% too narrow, by our tests."], "structure": {"cell": {"a": 9.537, "b": 7.864, "c": 11.515, "beta": 107.63}, "sites": [["Na", "4e", 0.3216, 0.2484, 0.3308], ["Ba", "4e", 0.0027, 0.505, 0.7748], ["Ba", "4e", 0.3326, 0.5213, 0.5836], ["Ba", "4e", 0.341, 0.0051, 0.5857], ["Si", "4e", 0.0363, 0.2098, 0.0096], ["Si", "4e", 0.3786, 0.7441, 0.3446], ["O", "2a", 0, 0, 0], ["O", "4e", 0.1182, 0.6914, 0.0264], ["O", "4e", 0.133, 0.2458, 0.9187], ["O", "4e", 0.1369, 0.2427, 0.1483], ["O", "4e", 0.2825, 0.5695, 0.3245], ["O", "4e", 0.2898, 0.5756, 0.8177], ["O", "4e", 0.487, 0.747, 0.487], ["O", "4e", 0.4869, 0.7369, 0.2564]], "relaxed_in": "r²SCAN", "starting_structure": "a calculated one from the Materials Project"}, "values": {"electron_mass_mₑ": 0.62, "electron_masses_by_direction_mₑ": {"along b": 0.52, "at 2° from c": 0.61, "at 2° from the normal to the bc plane": 0.8}, "electron_density_of_states_mass_mₑ": 0.6, "effective_density_of_conduction_states_at_300_K_per_cm3": 1.2e+19, "conduction_bottom_at": "Γ", "distance_to_the_next_conduction_band_eV": 0.06, "hole_mass_mₑ": 2.9, "hole_masses_by_direction_mₑ": {"at 2° from the normal to the bc plane": 1.8, "along b": 2.3, "at 2° from c": 16}, "hole_density_of_states_mass_mₑ": 3.8, "effective_density_of_valence_states_at_300_K_per_cm3": 1.9e+20, "valence_top_at": "zone-boundary point k = (0.5, 0, 0)", "distance_to_the_next_valence_band_eV": 0.0}, "ground_state": {"method": "r²SCAN", "program": "dft", "energy_above_hull_meV_per_atom": 0, "magnetic_order": "none"}, "run_times": {"this_property": ["r²SCAN single point with band energies, 7 runs (54 atoms, 12 k-points): from 8 s (bands at 1 k-point) to 2.9 min (bands at 320 k-points) on 16 vCPUs (AMD EPYC), summing to 8.8 min.", "BoltzTraP2, band interpolation and Boltzmann transport (54 atoms, 14 bands, 456 irreducible k-points): 10 s on 4 vCPUs (Intel Xeon).", "Together these used 2.3 vCPU-hours."]}}